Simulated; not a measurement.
{"formula": "Pb2(BO3)Br", "space_group": "P321", "property": "point defect", "of": {"defect": "interstitial O"}, "method": {"name": "HSE06 supercell at one k-point, with the atoms held where r²SCAN left them after a search in PBEsol, and corrected for its size", "program": "VASP 6.6.1, with our DFT code for the band gap and the permittivities, and pydefect 0.10.1 for the correction", "known_error": "This sort of defect wasn't checked systematically, but donors' levels deeper than 0.1 eV were 0.3 eV from measured ones on average, and anion vacancies' 0.5 eV; it binds localised holes less deeply than our study in r²SCAN, by up to 2 eV in the widest gaps."}, "notes": ["Charges from 0 to −2 were calculated, in a supercell of 56 atoms whose images lie 10.0 Å apart. There, at one mean-value k-point, away from Γ, VASP relaxed seven defect structures with PBEsol, and then, with r²SCAN, the best at each charge that the defect held. A relaxation stops, often at its first step in the second functional, once it is predicted to gain under 4 meV more in the first or 8 meV in the second, and that gain is counted. One that runs out of steps may have up to 50 meV left. The size correction (after Kumagai and Oba) uses a static permittivity of 10.9 to 14.5 by axis.", "Only its likeliest places were calculated, so a lower one may have been missed. Only the nearest neighbours are listed, so longer bonds may be left out.", "In such a compound of Pb, HSE06's gap may be too wide as well as too narrow, and the levels' depths err with it.", "The remaining notes are on the crystal's structure and ground state.", "The gap in r²SCAN is typically 20 to 30% too narrow, by our tests.", "With spin–orbit coupling a gap in r²SCAN is usually too narrow, so it needn't be nearer the real one than the gap without."], "caution": "Some of these results are doubtful; see the notes after them.", "values": {"host_band_gap_eV": 4.29, "stable_charges": [0, -2], "further_charges_may_be_stable": true, "transition_levels": [{"charges": "0/-2", "above_valence_band_eV": 1.45, "below_conduction_band_eV": 2.84}]}, "structure": {"cell": {"a": 4.99, "c": 6.79}, "sites": [["Pb", "2d", "1/3", "2/3", 0.21], ["B", "1a", 0, 0, 0], ["O", "3e", 0.7238, 0, 0], ["Br", "1b", 0, 0, 0.5]], "relaxed_in": "r²SCAN", "starting_structure": "a calculated one from the Open Quantum Materials Database"}, "ground_state": {"method": "r²SCAN", "program": "our DFT code", "energy_above_hull_meV_per_atom": 0, "magnetic_order": "none"}, "notes_on_the_results": {"notes": ["VASP then ran HSE06 on four of the defect's structures and on the perfect cell, with the atoms held. Those are the states that were stable in r²SCAN or might become so, and the hybrid hasn't tested any other charge. The valence-band top is the perfect cell's highest level, moved by r²SCAN's step from its k-point to the true top, and the gap of 4.3 eV is HSE06's by our DFT code. These values leave out spin–orbit coupling, which narrows the ground state's gap by 0.37 eV.", "As the Fermi level rises through the gap, the defect's charge goes from 0 to −2. (0/−2) lies 1.45 eV above the valence-band top and 2.84 eV below the conduction-band bottom. It takes more than one electron at once (negative U), and there the charge −1 lies 0.31 eV higher. No positive state was found to be stable in the gap.", "Counting from the valence-band top, the study from r²SCAN's energies, in the same gap, has (0/−1) at 1.21 eV; (−1/−2) at 1.38 eV. That study's energy at a charge of −1 isn't plain r²SCAN's, whose self-interaction tends to spread a carrier. The trapped hole's energy is taken from its orbital, as calculated in the same structure without that carrier.", "At a charge of −2, it has 4 Pb at 2.34 to 2.42 Å and 3 O at 2.74 Å, and 3 O atoms have moved 0.7 Å away from it. At a charge of 0, it has 1 O at 1.48 Å.", "At a charge of 0, HSE06 leaves a force of 0.9 eV/Å, net of any in the perfect cell, on an atom, so that state might gain up to some tenths of an eV by relaxing. With self-interaction taken out, the study in r²SCAN traps a hole 1.38 eV from the valence-band top, at a charge of −1. Methods can differ by half an eV or more on such a carrier, even on one structure.", "No run was made at a positive charge, since the search stops where PBEsol shows no level of the defect's own for more holes, so such a state isn't ruled out."]}, "run_times": {"this_property": ["Our DFT code, r²SCAN single point, 2 runs (7 atoms): 6 s (100 k-points) and 17 s (288 k-points) on 4 vCPUs.", "Our DFT code, HSE06 single point with band energies (7 atoms, 36 k-points, bands at 1 k-point): 14 s on 16 vCPUs (AMD EPYC).", "Our DFT code, r²SCAN single point with band energies (7 atoms, 144 k-points, bands at 4 k-points): 11 s on 4 vCPUs (Intel Xeon).", "Our DFT code, r²SCAN DFPT Γ-point phonons, permittivity and Born charges with their ground state (7 atoms, 100 k-points, further k-points of its own for the field's response): 33 s on 16 vCPUs (Intel Xeon).", "pydefect, finite-size charge corrections, 18 runs: 2 to 5 s each on 4 vCPUs, summing to 59 s.", "Its runs, timed or not, include those on the perfect crystal, and the semilocal search for the defect's structures."]}}